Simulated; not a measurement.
{"formula": "Ti4AuZn5", "space_group": "C2/m", "property": "electric field gradients and quadrupole couplings", "method": {"name": "r²SCAN", "program": "dft", "known_error": "These runs use the DFT code's usual PAW data, as the ground state did."}, "notes": ["The gradients are for atoms at rest. Vzz is the tensor's principal value of largest size. A coupling is the size of eQVzz/h, for the isotope's tabulated quadrupole moment Q (Stone, IAEA, INDC(NDS)-0833, 2021). A site's number counts its element's sites in the structure's order.", "Spin–orbit coupling is left out, which can move the gradients at and beside Au. In our tests it moved some heavy elements' by next to nothing, and Bi's in Bi₂Se₃ by over half.", "The gradients are those of the magnetic state, whose order, uneven filling of the orbitals or slight distortion can give a site a gradient or an asymmetry that the structure's symmetry forbids. Where it makes a site's atoms differ, the largest is given. An NQR line leaves out the hyperfine field of that order, which would split it.", "The remaining notes are on the crystal's structure and ground state.", "r²SCAN can give a metal moments that are too large, or that the real one lacks, and can choose the wrong order."], "caution": "Some of these results are doubtful; see the notes after them.", "values": {"sites": {"Ti1": {"Vzz_1e21_V_per_m2": 1.82, "asymmetry": 0.6, "isotope": "49Ti", "quadrupole_coupling_size_MHz": 10.9, "highest_NQR_line_MHz": 2.24}, "Ti2": {"Vzz_1e21_V_per_m2": 1.41, "asymmetry": 0.49, "isotope": "49Ti", "quadrupole_coupling_size_MHz": 8.41, "highest_NQR_line_MHz": 1.76}, "Au": {"Vzz_1e21_V_per_m2": -19.8, "asymmetry": 0.93, "Vzz_axis": "at 73° to its shortest bond (to Zn)", "isotope": "197Au", "quadrupole_coupling_size_MHz": 262, "highest_NQR_line_MHz": 149}, "Zn1": {"Vzz_1e21_V_per_m2": 3.35, "asymmetry": 0.36, "isotope": "67Zn", "quadrupole_coupling_size_MHz": 9.89, "highest_NQR_line_MHz": 2.9}, "Zn2": {"Vzz_1e21_V_per_m2": -5.18, "asymmetry": 0.59, "isotope": "67Zn", "quadrupole_coupling_size_MHz": 15.3, "highest_NQR_line_MHz": 4.33}, "Zn3": {"Vzz_1e21_V_per_m2": 3.43, "asymmetry": 0.77, "isotope": "67Zn", "quadrupole_coupling_size_MHz": 10.1, "highest_NQR_line_MHz": 2.78}}}, "structure": {"cell": {"a": 16.317, "b": 3.936, "c": 5.604, "beta": 120.75}, "sites": [["Ti", "4i", 0.2039, 0, 0.2984], ["Ti", "4i", 0.3964, 0, 0.0985], ["Au", "2a", 0, 0, 0], ["Zn", "2c", 0, 0, 0.5], ["Zn", "4i", 0.1986, 0, 0.7972], ["Zn", "4i", 0.401, 0, 0.6042]], "relaxed_in": "r²SCAN", "starting_structure": "a calculated one from the Alexandria database"}, "ground_state": {"method": "r²SCAN", "program": "dft", "energy_above_hull_meV_per_atom": 83, "magnetic_order": "antiferromagnetic", "kind_of_order_is_decided_in_this_method": false}, "notes_on_the_results": {"notes": ["By Löwdin's projections in the DFT code, Au's d orbitals hold 9.62 electrons, and dxy + dx²−y² − (dxz + dyz)/2 − dz² is +0.05, with z along the axis of Vzz. These counts move charge from anions to cations, so they compare only between sites with like neighbours, and to about 0.03 electron. A positive imbalance makes Vzz more positive, but uneven p orbitals, which aren't counted, often outweigh it.", "The gradient at Au is less sure than the known error says. Those of linear gold(I) were 11 to 38% too small, and those of square-planar gold(III) up to 1.9 mm/s off, most of all where the measured one is near zero.", "At Ti1, Ti2, Zn1, Zn2 and Zn3, a coarser mesh of k-points may change the gradient by up to a quarter, or by 0.04 × 10²¹ V/m² where it is small.", "Where the asymmetry is near 1, Vzz's sign and axis say little.", "The remaining notes are on the crystal's structure and ground state.", "The crystal's relaxation moved far from the starting structure.", "The magnetic order is undecided, since the lowest states are too close to rank with confidence."]}, "run_times": {"this_property": ["r²SCAN single point with electric field gradients (20 atoms, 600 k-points, spin-polarised): 5.3 min on 16 vCPUs (Intel Xeon).", "r²SCAN single point with electric field gradients on a coarser k-mesh as a check (20 atoms, 300 k-points, spin-polarised): 4.5 min on 16 vCPUs (Intel Xeon).", "r²SCAN single point (20 atoms, 324 k-points, spin-polarised): 4.4 min on 16 vCPUs (Intel Xeon).", "Together these used 3.8 vCPU-hours."]}}